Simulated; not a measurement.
{"formula": "CuC3N3H4Br", "space_group": "P-1", "property": "Seebeck coefficient against doping and temperature", "of": {"carriers": "electrons"}, "method": {"name": "Boltzmann equation at a constant relaxation time, on HSE06's bands with spin–orbit coupling, as our own script fitted them to its levels and r²SCAN's", "program": "The DFT code and BoltzTraP2 26.3.1", "known_error": "In our only tests with gaps over 1 eV in r²SCAN, on three oxides and TiCoSb, whose gaps reach 2.2 eV, it fell short of all 14 measured coefficients, typically by a third."}, "notes": ["BoltzTraP2 interpolated the bands from 202 k-points that symmetry leaves distinct, and misses further points near the edges by about 4 meV.", "Each mass is that of one parabolic band with as many electrons and the same conductivity or Seebeck coefficient.", "The values without an axis are for grains of all orientations side by side. In so low a symmetry the axes are the conductivity's principal ones, which are found anew at each doping and temperature.", "While one sign of carrier conducts, the coefficient depends on how the relaxation time changes with energy, and not on its length. The second set of values has scattering in proportion to the density of states, which in doped crystals missed measurements by more, nearly always falling short, and sometimes had the wrong sign.", "The highest power factor is sought among the dopings of 10¹⁷ to 10²¹ per cm³ that give the coefficient the carriers' own sign, and leave the Fermi level within 0.5 eV of the gap.", "Doping only moves the Fermi level in the static crystal's bands, which is crude at 10²¹ per cm³. Phonon drag and polarons are left out, and whether the crystal can be so doped or so heated isn't calculated.", "The remaining notes are on the crystal's structure and ground state.", "r²SCAN binds monovalent Cu in halides too weakly against divalent Cu and the metal, by 0.3 to 0.5 eV for each Cu atom in our tests against measurement. So it makes the real CuCl, CuBr and CuI unstable, and halides with less Cu too stable.", "r²SCAN+rVV10 puts Cu's and Ag's filled d levels too high, so such a compound's gap is typically 0.6 to 1.1 eV too narrow, and can close."], "values": {"net_doping_per_cm3": [1e+18, 1e+19, 1e+20, 1e+21], "seebeck_coefficient_microvolt_per_K": {"300 K": [-693, -495, -300, -123], "600 K": [-759, -561, -362, -165], "900 K": [-787, -589, -390, -191]}, "seebeck_coefficient_with_scattering_by_density_of_states_microvolt_per_K": {"300 K": [-621, -424, -231, -87], "600 K": [-726, -528, -332, -150], "900 K": [-770, -572, -374, -180]}, "seebeck_coefficient_by_axis_microvolt_per_K": {"best conducting": {"300 K": [-685, -487, -293, -120], "600 K": [-754, -556, -358, -161], "900 K": [-781, -582, -384, -183]}, "second": {"300 K": [-708, -510, -314, -127], "600 K": [-763, -564, -366, -165], "900 K": [-791, -592, -394, -195]}, "third": {"300 K": [-713, -515, -318, -129], "600 K": [-778, -580, -382, -186], "900 K": [-815, -617, -418, -220]}}, "conductivity_over_relaxation_time_1e18_per_ohm_m_s": {"300 K": [0.0093, 0.092, 0.91, 7.7], "600 K": [0.0067, 0.067, 0.66, 5.9], "900 K": [0.0053, 0.053, 0.53, 4.8]}, "conductivity_over_relaxation_time_by_axis_1e18_per_ohm_m_s": {"best conducting": {"300 K": [0.019, 0.19, 1.8, 15], "600 K": [0.013, 0.13, 1.3, 11], "900 K": [0.01, 0.1, 0.99, 9.0]}, "second": {"300 K": [0.0064, 0.064, 0.63, 5.9], "600 K": [0.005, 0.05, 0.49, 4.5], "900 K": [0.004, 0.04, 0.39, 3.6]}, "third": {"300 K": [0.0026, 0.026, 0.26, 2.4], "600 K": [0.0022, 0.022, 0.22, 2.0], "900 K": [0.0019, 0.019, 0.19, 1.8]}}, "fermi_level_above_the_conduction_band_bottom_eV": {"300 K": [-0.15, -0.09, -0.02, 0.06], "600 K": [-0.35, -0.23, -0.11, 0.02], "900 K": [-0.57, -0.39, -0.21, -0.02]}, "conductivity_mass_in_electron_masses": {"300 K": [3.0, 3.0, 3.1, 3.7], "600 K": [4.2, 4.2, 4.2, 4.7], "900 K": [5.3, 5.3, 5.4, 5.9]}, "seebeck_mass_in_electron_masses": {"300 K": [4.7, 4.7, 4.7, 4.6], "600 K": [3.9, 3.9, 3.9, 3.5], "900 K": [3.2, 3.2, 3.2, 3.0]}, "highest_power_factor_over_relaxation_time_1e10_W_per_m_K2_s": {"300 K": 13, "600 K": 17, "900 K": 18}, "doping_at_that_power_factor_per_cm3": {"300 K": 6e+20, "600 K": 8e+20, "900 K": 1e+21}, "seebeck_coefficient_at_that_power_factor_microvolt_per_K": {"300 K": -165, "600 K": -188, "900 K": -194}, "gap_of_these_bands_eV": 3.86}, "structure": {"cell": {"a": 6.063, "b": 6.665, "c": 7.411, "alpha": 83.05, "beta": 71.29, "gamma": 86.72}, "sites": [["Cu", "2i", 0.0165, 0.2598, 0.4766], ["C", "2i", 0.2836, 0.8064, 0.7632], ["C", "2i", 0.3447, 0.1275, 0.6948], ["C", "2i", 0.4446, 0.0528, 0.0899], ["N", "2i", 0.1667, 0.8753, 0.6461], ["N", "2i", 0.2047, 0.0816, 0.6033], ["N", "2i", 0.3982, 0.9595, 0.7964], ["H", "2i", 0.291, 0.6523, 0.8252], ["H", "2i", 0.282, 0.9807, 0.1777], ["H", "2i", 0.4135, 0.2749, 0.6895], ["H", "2i", 0.4101, 0.2125, 0.0547], ["Br", "2i", 0.2244, 0.5438, 0.2511]], "relaxed_in": "r²SCAN+rVV10", "starting_structure": "a measured one from the Crystallography Open Database"}, "ground_state": {"method": "r²SCAN+rVV10", "program": "dft", "energy_above_hull_meV_per_atom": 232, "magnetic_order": "none"}, "notes_on_the_results": {"notes": ["The bands are r²SCAN's, corrected by a fit to HSE06's own levels at 52 k-points. Near the edges the fit misses a point that is left out of it by about 17 meV, on average.", "The bands have a gap of 3.86 eV, against a gap of 2.50 eV in r²SCAN with spin–orbit coupling.", "Within 0.3 eV of their bottom, the conduction bands have minima at the zone-boundary point k = (0.5, 0, 0.5) (one valley), at the zone-boundary point k = (0, 0.5, 0.5) (one valley, 0.05 eV higher), at a point near k = (0.18, −0.22, 0.42) (2 valleys, 0.21 eV higher) and at a point near k = (0.18, 0.18, −0.25) (2 valleys, 0.22 eV higher). Here k is in the reciprocal axes of the conventional cell. Near the valence band's top the fit misses one of HSE06's own levels by 77 meV. Valleys with a barrier of under 15 meV between them count as one."]}, "run_times": {"this_property": ["r²SCAN single point (24 atoms, 36 k-points): 13 s on 4 vCPUs (AMD EPYC).", "r²SCAN single point (24 atoms, 144 k-points): 15 s on 16 vCPUs (AMD EPYC).", "r²SCAN single point with band energies, 2 runs (24 atoms, 36 k-points): 8 s (bands at 67 k-points) and 13 s (bands at 155 k-points) on 16 vCPUs (AMD EPYC).", "r²SCAN+SOC single point with band energies, 5 runs (24 atoms, 36 k-points): from 15 s (bands at 10 k-points) to 39 s (bands at 69 k-points) on 16 vCPUs, summing to 2.5 min.", "Gaussian-process model of a hybrid's correction to the bands, 4 runs: 2 to 3 s each on 4 vCPUs (Intel Xeon), summing to 9 s.", "HSE06+SOC single point with band energies, 3 runs (24 atoms, 18 k-points, light settings): from 85 s (bands at 12 k-points) to 2.0 min (bands at 18 k-points) on 16 vCPUs (AMD EPYC), summing to 4.9 min.", "BoltzTraP2, band interpolation and Boltzmann transport (24 atoms, 13 bands, 202 irreducible k-points): 5 s on 4 vCPUs (Intel Xeon).", "BoltzTraP2, band interpolation and search for valleys (24 atoms, 13 bands, 202 irreducible k-points): 2 s on 4 vCPUs (Intel Xeon).", "Together these used 2.2 vCPU-hours."]}}